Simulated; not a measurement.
{"formula": "Mg2Ru5GaP2", "space_group": "P4/mbm", "property": "Mössbauer parameters", "of": {"nucleus": "99Ru"}, "method": {"name": "r²SCAN", "program": "dft", "known_error": "In our tests its isomer shifts missed 11 measured ones by 0.06 mm/s on average, of a range of 1.9."}, "notes": ["The parameters are for atoms at rest. Velocities are for the γ ray of 89.4 keV. The coupling is eQVzz, for the excited level's tabulated quadrupole moment Q of +231 mb (Stone, IAEA, INDC(NDS)-0833, 2021). A site's number counts its element's sites in the structure's order.", "The isomer shift is against Ru metal, from the density at the nucleus by a straight line that is fitted to the measured shifts of 11 sites. Four of those are complex ions, which we calculated in salts of our own choice. We haven't compared this nucleus's calculated couplings with measured ones."], "structure": {"cell": {"a": 9.658, "c": 3.054}, "sites": [["Mg", "4g", 0.1722, 0.6722, 0], ["Ru", "2c", 0, 0.5, 0.5], ["Ru", "8j", 0.0726, 0.2061, 0.5], ["Ga", "2a", 0, 0, 0], ["P", "4g", 0.369, 0.869, 0]], "relaxed_in": "r²SCAN", "starting_structure": "a calculated one from the Alexandria database"}, "values": {"sites": {"Ru1": {"isomer_shift_mm_per_s": -0.48, "quadrupole_coupling_mm_per_s": 0.31, "Vzz_1e21_V_per_m2": 4.0, "asymmetry": 0.59, "Vzz_axis": "along c"}, "Ru2": {"isomer_shift_mm_per_s": -0.53, "quadrupole_coupling_mm_per_s": -0.16, "Vzz_1e21_V_per_m2": -2.11, "asymmetry": 0.6, "Vzz_axis": "at right angles to c"}}, "mean_isomer_shift_mm_per_s": -0.52}, "ground_state": {"method": "r²SCAN", "program": "dft", "energy_above_hull_meV_per_atom": 0, "magnetic_order": "none"}, "notes_on_the_results": {"notes": ["At Ru2, a coarser mesh of k-points changes the quadrupole coupling by 0.01 mm/s.", "By Löwdin's projections, Ru1's d orbitals hold 7.73 electrons, and dxy + dx²−y² − (dxz + dyz)/2 − dz² is +0.21, with z along the axis of Vzz; Ru2's d orbitals hold 7.65 electrons, and dxy + dx²−y² − (dxz + dyz)/2 − dz² is −0.32, with z along the axis of Vzz. These counts move charge from anions to cations, so they compare only between sites with like neighbours, and to about 0.03 electron. A positive imbalance makes Vzz more positive, but uneven p orbitals, which aren't counted, often outweigh it."]}, "run_times": {"this_property": ["r²SCAN single point with electric field gradients, 2 runs (20 atoms): 16 s (324 k-points) and 22 s (650 k-points) on 16 vCPUs (AMD EPYC).", "r²SCAN single point (20 atoms, 324 k-points): 26 s on 16 vCPUs (AMD EPYC).", "Together these used 17 vCPU-minutes."]}}